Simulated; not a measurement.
{"formula": "InGaSn3", "space_group": "P2_1/m", "property": "relaxed structure and formation energy", "method": {"name": "r²SCAN", "program": "dft", "known_error": "On alloys and other crystals with few anions or none in our tests, it missed measured formation enthalpies by 0.05 eV per atom and volumes by 1.5% on average. Its competing phases and elements may have used any of our builds. Put on one zero, their energies agreed within 0.13 meV per atom in nine of ten, but about one magnetic run in fifty ended in another state."}, "notes": ["The values with spin–orbit coupling rest on a further run, with no atom moved. All the others leave it out.", "The hull is built from a list of measured and predicted phases of these elements, in the same method. Most of those were relaxed by a learned potential and then loosely by DFT, which in a few left the potential's cell as it was.", "The states at the Fermi level are averaged over about 0.1 eV.", "A label such as Sn1 counts that element's sites, in the structure's order.", "The formation energy is relative to tetragonal In, α-Ga and grey Sn.", "Our list of phases has no other structure of this formula, so none was compared.", "r²SCAN puts grey tin, the reference for Sn, about 0.1 eV per atom too far below white tin, the metal (against the real difference in Mehl et al., arXiv:2010.07168). So a metal's formation energy can be about 0.1 eV too high for each Sn atom, as our fit to measured intermetallics also finds, with a wide scatter. That changes its energy above the hull only where elemental Sn is a competing phase."], "caution": "Some of these results are doubtful; see the notes after them.", "structure": {"cell": {"a": 6.686, "b": 4.199, "c": 9.621, "beta": 96.64}, "sites": [["In", "2e", 0.0963, 0.25, 0.3729], ["Ga", "2e", 0.3426, 0.25, 0.0918], ["Sn", "2e", 0.3884, 0.25, 0.7983], ["Sn", "2e", 0.6427, 0.25, 0.436], ["Sn", "2e", 0.9555, 0.25, 0.8757]], "relaxed_in": "r²SCAN", "before_relaxation": {"source": "a calculated one from the Alexandria database", "space_group": "P2_1/m", "cell": {"a": 6.677, "b": 4.952, "c": 7.866, "beta": 96.3}, "sites": [["In", "2e", 0.0566, 0.25, 0.3458], ["Ga", "2e", 0.4532, 0.25, 0.1499], ["Sn", "2e", 0.2668, 0.25, 0.7776], ["Sn", "2e", 0.6505, 0.25, 0.5265], ["Sn", "2e", 0.831, 0.25, 0.9334]]}}, "values": {"formation_energy_eV_per_atom": 0.136, "energy_above_hull_meV_per_atom": 136, "cohesive_energy_eV_per_atom": 2.87, "band_gap_eV": 0.0, "states_at_fermi_level_per_eV_per_atom": 0.44, "unenhanced_sommerfeld_coefficient_mJ_per_K2_per_mol_of_atoms": 1.05, "density_g_per_cm3": 6.69, "volume_Å3_per_atom": 26.83, "magnetic_order": "none", "formation_energy_with_spin_orbit_eV_per_atom": 0.138, "band_gap_with_spin_orbit_eV": 0.0, "states_at_fermi_level_with_spin_orbit_per_eV_per_atom": 0.45, "dimensions_of_bonding": 3, "is_polar": false, "nearest_neighbours_Å": {"Ga–Sn": 2.88, "Sn–Sn": 3.07, "In–Sn": 3.16}, "neighbours": {"In": "6 Sn (5 at 3.16 to 3.18 and 1 at 3.63 Å), 1 Ga at 3.33 Å and 2 In at 3.57 Å", "Ga": "6 Sn (3 at 2.88, 2 at 2.94 and 1 at 3.13 Å) and 1 In at 3.33 Å", "Sn1": "3 Ga at 2.88 Å and 3 Sn at 3.07 Å", "Sn2": "4 Sn (2 at 3.07 and 2 at 3.18 Å) and 4 In (1 at 3.16, 2 at 3.18 and 1 at 3.63 Å)", "Sn3": "3 Ga (2 at 2.94 and 1 at 3.13 Å), 3 Sn (1 at 3.07 and 2 at 3.19 Å) and 2 In at 3.17 Å"}, "shortest_distances_of_other_pairs_Å": {"Ga–Ga": 3.58}, "lowest_mixture_of_other_formulas": [{"formula": "Sn", "share_of_atoms": 0.6}, {"formula": "Ga", "share_of_atoms": 0.2}, {"formula": "In", "share_of_atoms": 0.2}], "energy_above_that_mixture_meV_per_atom": 136}, "notes_on_the_results": {"notes": ["DFT reaches this structure both by itself and after a learned potential has taken the relaxation's first steps. No distortion of lower symmetry was looked for, except any that an order of spins or orbitals brings, so the crystal may be unstable against one.", "The crystal's relaxation moved far from the starting structure.", "No moments survive from a start with parallel spins."]}, "run_times": {"relaxation_and_ground_state": ["The learned potential PET-MAD, first guess at the structure, which DFT may not use (10 atoms): 10 s on 4 vCPUs (Intel Xeon).", "r²SCAN single point, 3 runs (10 atoms): from 12 s (126 k-points, light settings) to 19 s (48 k-points, spin-polarised) on 4 vCPUs (AMD EPYC), summing to 49 s.", "r²SCAN single point, 2 runs (10 atoms): 6 s (126 k-points, spin-polarised, light settings) and 11 s (336 k-points) on 16 vCPUs (AMD EPYC).", "r²SCAN relaxation, 6 runs (10 atoms): from 11 s (60 k-points, 10 steps) to 28 s (336 k-points, 8 steps) on 16 vCPUs (AMD EPYC), summing to 2.0 min.", "r²SCAN single point with band energies (10 atoms, 168 k-points, bands at 248 k-points): 18 s on 16 vCPUs (AMD EPYC).", "r²SCAN single point with density of states (10 atoms, 72 k-points, 576-point k-mesh for the density of states): 15 s on 16 vCPUs (AMD EPYC).", "r²SCAN+SOC single point with density of states (10 atoms, 72 k-points, 576-point k-mesh for the density of states): 35 s on 16 vCPUs (AMD EPYC).", "Together these used 58 vCPU-minutes."]}}